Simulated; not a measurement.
{"fragment": "NO", "formula": "NO", "covered_by": "dmpd*, 2 in the cell, or 1.3 a nm²", "abbreviations": {"dmpd": "2,4-dimethylpentadienyl, C7H11"}, "face": "Ru(0001)", "about": "Part of a network of reactions for the thermal atomic layer deposition of Ru on itself. The slab was cut from the crystal at rev-vdW-DF2's lattice (a = 2.711, c = 4.276 Å), and is 6.4 Å thick, with its lowest 50% of atoms held. In rev-vdW-DF2's tests of this slab with Cl, CO and an adatom, a finer k-mesh than the energies' moved an energy of adsorption by up to 0.01 eV (0.5%), a wider cell (where the site was the same) by 0.01 eV (0.6%), and more held layers by 0.07 eV (3.3%), where the percentages are of those energies' mean size.", "method": "Plane-wave PAW DFT in our DFT code. rev-vdW-DF2 made the structures and vibrations, from starts that learned potentials proposed, and r²SCAN+rVV10, optB88-vdW and RPBE are single points on those structures. optB88-vdW is close kin to rev-vdW-DF2, so their agreement shows little. RPBE has no dispersion, so it binds large fragments too weakly, to the slab and to each other. A star marks what is adsorbed. Energies are electronic, with no zero-point energy unless they say so. PET-MAD ran with D3 dispersion. The slab is Ru100, with its lowest 50 atoms held, in a cell of 1.59 nm² by 25 Å, with a dipole correction. Its k-mesh is 2×2 shifted for structures and 3×3 shifted for energies, which are extrapolated from a Gaussian smearing of 0.2 eV. Each energy had a search for lower electronic states. rev-vdW-DF2's also tested for a magnet, and the other methods have spin only where it found one. In a bond or a structure the slab's atoms are marked (s) and the layer's (l), and z is from the slab's highest atom under the layer alone. Atoms count as bonded within 1.22 times the sum of their covalent radii plus 0.1 Å, and hollows of different stacking aren't told apart. Wavenumbers are with the slab held still, so by the reduced mass the stretch of a bond to one of its atoms is too low, by up to about half where that atom is much the lighter. The layer is held still too, so the stretch of a heavy atom's bond to one of its light atoms can be several times too low. The layer's copies are spectators, and whatever the equation names is added to them. Every structure has that same count, which stay whole on the slab but are arranged anew, and its energy is taken against the layer alone, as its own search arranged it, which needn't be the lowest way. What is added can squeeze the spectators into the rest of a small cell, which can cost more than on a wide face at this coverage. Only a metal atom that is added, bare or in a complex, may bond to spectators, and not if one of its ligands is their like. Any other bond to one counts as another species, and so as another step. Whether such a layer would form, or last at a process's temperature, isn't tested here.", "the_layer_alone_in_rev-vdW-DF2": {"copies_by_their_bonds": {"C to 1 Ru (×3); C to 3 Ru (×2); H to 1 Ru": 2}}, "known_errors": ["Against 9 binding energies of H, O and small molecules on Ru, Rh and Ir, derived from measurements, the mean absolute error was 0.33 eV (29% of the mean size) in rev-vdW-DF2, 0.49 (43%) in r²SCAN+rVV10, 0.33 (29%) in optB88-vdW and 0.29 (25%) in RPBE. In rev-vdW-DF2, all of them were too strong. RPBE's error is mostly that of NH₃ and two alkanes, which it binds too weakly or not at all. In rev-vdW-DF2, 7 differences between them of over 0.2 eV (0.61 on average) were 25% off, and 100% had the right sign. So rev-vdW-DF2 missed our pass mark (0.2 eV and 25%, with differences under 50% off and 85% right in sign). Trends between faces are barely tested. No measured case had a halogen, a precursor or a large ligand, or was on Mo or a compound.", "That check is of clean faces. Among spectators only two values were checked, water's binding among O on Ru and CO's barrier to burning among O on Rh (with 0.44 of a layer, against the measured 0.5), and the mean absolute error was 0.18 eV (20% of the mean size) in rev-vdW-DF2, 0.33 (37%) in r²SCAN+rVV10, 0.18 (21%) in optB88-vdW and 0.27 (30%) in RPBE. These are too few for a pass.", "A lower arrangement may exist. A fragment that is no step's reactant has seldom had such a start.", "Of 161 random states and tops on covered faces, a search twice as long from another seed found one lower by over 0.1 eV for 29 (18%), by 1.12 eV at most, and only a higher one for 25. It found one for 1 of the 2 that had none.", "In 14 random cases with no spin in the narrower cells, VASP's r²SCAN+rVV10 gave the saddles' heights over their two ends within 0.008 eV of this program's on average (1.0% of their mean size), and 0.04 eV at worst."], "search": "The learned potential PET-MAD relaxed 73 starts, and then 32 changes to the lowest. Some were set aside, as it bonded to a spectator (2 starts). Another learned potential relaxed the lowest again. DFT relaxed 4 of the proposed structures.", "reaction": "NO(g) → NO*", "its_energy_eV": {"covered": {"rev-vdW-DF2": -3.04, "r²SCAN+rVV10": -3.05, "optB88-vdW": -3.0, "RPBE": -2.35, "range": "0.70 eV, 24% of their mean size (0.05 eV without RPBE)", "signs": "agree"}, "clean": {"rev-vdW-DF2": -2.86, "r²SCAN+rVV10": -2.9, "optB88-vdW": -2.79, "RPBE": -2.18}}, "rise_from_the_clean_face_eV": {"rev-vdW-DF2": -0.17, "r²SCAN+rVV10": -0.15, "optB88-vdW": -0.2, "RPBE": -0.17, "range": "0.05 eV, 29% of their mean size (0.05 eV without RPBE)", "signs": "agree"}, "in_rev-vdW-DF2": {"bonded": "N to 3 Ru", "bonded_on_the_clean_face": "N to 3 Ru", "bonds_to_the_slab_Å": {"N1–Ru(s)": [2.03, 2.03, 2.03]}, "own_bonds_Å": {"N1–O2": 1.24}, "bader_charge_e": -0.73, "bader_charges_e": {"N1": -0.27, "O2": -0.46}, "work_function_eV": {"the_layer_alone": 3.85, "with_it": 4.03}, "wavenumbers_cm-1": "144 149 340 400 408 1356", "to_the_nearest_spectators_Å": ["O2–H(l) 3.90", "O2–H(l) 4.36"], "structure_Å": "N1 0.00 0.00 1.18; O2 0.02 -0.01 2.41; Ru(s) -1.40 -0.82 -0.05; Ru(s) 1.40 -0.81 -0.05; Ru(s) 0.00 1.62 -0.05; H(l) 3.24 2.15 2.77; H(l) 4.14 -1.42 2.70"}, "notes": ["Some of the clean face's values are from a cell of another width."], "run_times": ["a search for a fragment's layers with the learned potential PET-MAD (244 atoms): 5,777 s on 16 vCPUs (AMD EPYC).", "anneals by molecular dynamics, and relaxations with a learned potential, and not DFT (136 atoms): 109 s on one shared H100.", "relaxations with a learned potential, and not DFT, 2 runs (136 to 138 atoms): 1 to 2 s each on one shared H100.", "rev-vdW-DF2 relaxation of a slab in our DFT code, 8 runs (136 to 138 atoms): 200 to 998 s each on 16 vCPUs (AMD EPYC, Intel Xeon).", "rev-vdW-DF2 single point on a slab in our DFT code, with a search for lower electronic states, 4 runs (136 to 138 atoms): 92 to 1,024 s each on 16 vCPUs (AMD EPYC).", "a search for a fragment's poses with the learned potential PET-MAD (102 atoms): 141 s on 16 vCPUs (Intel Xeon).", "a search for a fragment's poses among spectators with the learned potential PET-MAD (138 atoms): 367 s on 16 vCPUs (AMD EPYC).", "r²SCAN+rVV10 single point on a slab in our DFT code, with a search for lower electronic states, 2 runs (136 to 138 atoms): 461 to 489 s each on 16 vCPUs (AMD EPYC).", "optB88-vdW single point on a slab in our DFT code, with a search for lower electronic states, 2 runs (136 to 138 atoms): 145 to 172 s each on 16 vCPUs (AMD EPYC).", "RPBE single point on a slab in our DFT code, with a search for lower electronic states, 2 runs (136 to 138 atoms): 117 to 185 s each on 16 vCPUs (AMD EPYC, Intel Xeon).", "rev-vdW-DF2 force constants of an adsorbate by finite differences in our DFT code (138 atoms): 489 s on 16 vCPUs (AMD EPYC)."]}